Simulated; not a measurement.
{"property": "capture of carriers at a defect's level", "host": "Hf₀.₅Zr₀.₅O₂ in hafnia's polar orthorhombic form, with Hf and Zr in alternate (001) planes", "formula": "HfZrO4", "space_group": "Pc", "defect": "Co on a site of Hf", "symbol": "Co_Hf", "level": "(+1/0)", "method": "Every value is calculated by DFT, and not measured, in our plane-wave PAW DFT code. Each is under its method's name: the screened hybrid HSE06; DD-r²SCAN, which is r²SCAN with a share of 1/ε∞ = 0.205 of unscreened exact exchange; the middle-range hybrid HISS; or plain r²SCAN, whose gap is too narrow. The cell has 144 sites, on r²SCAN's lattice, with one mean-value k-point and smooth cutoffs centred on 510 eV (HSE06 and HISS) and 540 eV (DD-r²SCAN and r²SCAN). Each charge's start came from a search of many sites, shapes and spins in r²SCAN and HSE06. HSE06 relaxed those starts. To find two states that a downhill path joins, one charge's structure is then given the other charge and relaxed. Each method relaxed both states at those spins, and followed each along the line through the minima, with closed shells kept unpolarised. Lower electronic states were searched for at both minima's structures, and not at the other points. The points take a looser SCF tolerance than the default, which moved a test's energy by under 0.2 meV. Where the carrier leaves its orbital on the defect, the difference of the two curves is extended as a straight line. Levels have Kumagai and Oba's correction (Phys. Rev. B 89, 195205), and count from that method's own band edges. The ions beyond the cell are added, as a second vibration that a point charge displaces, to the relaxation energies, Huang–Rhys factors, light, barriers and cross-sections. Cross-sections follow Alkauskas, Yan and Van de Walle (Phys. Rev. B 90, 075202), on each method's anharmonic curves. All take HSE06's electron–phonon coupling with the bands within 26 meV of the edge, uncorrected for the cell's charge, and a point charge's Sommerfeld factor at HSE06's harmonic mean mass. That analysis is by our own code. There is no spin–orbit coupling, dispersion term, vibrational entropy or narrowing of the gap by vibrations.", "lab_check": {"result": "This kind missed most of the marks that were set before it was compared with measurements. Only its levels passed. The figures are HSE06's, mostly for Si, Ge and GaN, and no gate oxide or silicon nitride was checked.", "levels": "Passed in HSE06 and DD-r²SCAN, and missed in the other two. 55 of 57 were found, and missed by 0.13 eV on average (10% of the gap), and by up to 0.67. DD-r²SCAN's missed by 0.13, HISS's by 0.18 and r²SCAN's by 0.28. Differences within a host missed by 0.14 eV, which is 90% of their mean size, though those over 0.2 eV had the right sign in 93% of pairs. The only three in oxides (Ga₂O₃ and ZnO) were all about 0.4 eV too shallow (34 to 71% of their depth). HSE06's gaps of GaN and AlN are 8% too narrow, and the other hybrids' 5 to 16% too wide. Oxides' gaps may be further off.", "relaxation_energies": "Missed. 20 were too large by 0.17 eV on average (53% of the measured mean), as an offset and not a factor, and the other hybrids' were larger still. In GaN about 0.07 eV of that comes from how the measured ones are defined. Changes within a host were good to 28%, and those over 0.1 eV had the right sign in 96% of pairs. Ten phonon energies were 37% too low, largely as they leave out the ions beyond the cell.", "light": "Missed. All 16 energies were too low, by 0.45 eV on average (17%; DD-r²SCAN's missed by 12% and HISS's by 11%) and by up to 1.3 in ZnO, though changes over 0.2 eV within a host all had the right sign. Ten widths in GaN were within 11% on average, but their order was unreliable.", "cross_sections": "Missed badly. 30 of 44 got a value. The 16 that release under three times their relaxation energy were off by a median factor of 10, and by up to 10⁵. The other 14 were off by a median factor of about 6,000, and by up to 10¹⁰ or more, nearly all too low, as were all 7 at attractive centres.", "barriers": "Missed. The cross-sections' own had a value for only 11, which missed by 0.02 eV on average, or as much as their size. Of the 16 classical barriers on the curves, 8 were under 0.1 eV, and the rest were 0.12 to 2.3 eV. So a high barrier or a small cross-section here doesn't show that the real capture is slow."}, "known_error": "A random sample, of 69 levels of 25 defects, was repeated in HSE06 in a cell about twice as large, at one k-point. In gaps over 2 eV the levels moved by 0.3% of the gap on average, the relaxation energies by 1.5% of their mean and the barriers by 5% of theirs. In narrower gaps those were 1.3%, 7% and 27%, the last mostly in a few cases. Cross-sections typically moved under twofold, but at worst by over 10⁵ (in Ge). By the later, fuller set of those repeats, about one in nine distances between the minima, and one in seven Huang–Rhys factors, moved by 10% or more. Searching 26 crossings in all coordinates changed their barriers by about 20% of their mean, and lowered 5 by over 0.1 eV. In a small cell, VASP's HSE06 repeated 172 sums of the two relaxation energies to 0.3% of their mean in the wider gaps, and to 0.5% in the narrower. In one more it ended in another electronic state, and was 55% higher. A barrier that rests on an extended curve is rough. Searching 47 defects again, with three times the random moves, found a state that was over 0.1 eV lower at 5 of their 154 stable charges (3%), all in oxides.", "definitions": "Q is the mass-weighted distance along the straight line from the higher charge's minimum (x = 0) to the lower's (x = 1). A charge's relaxation energy is its energy at the other's structure above its own minimum. Its phonon energy is from the cell's curvature along Q about that minimum, and its Huang–Rhys factor counts the phonons in its relaxation. A barrier on the curves is the least classical energy at which the two states meet, with the carrier at its band's edge. Tunnelling or a crossing off the line can make a real activation energy far lower, and a repulsive centre's field adds to it. Marcus's is (released − λ)²/4λ, for the mean relaxation energy λ, where the two are within twofold. A capture is inverted if it releases more than the final charge's relaxation energy. Light's energies are vertical ones, between the level and that band's edge. They're given where they lie in the gap and both charges keep the carrier on the defect, and don't show that it glows. A width is at half height, for a Gaussian. It takes one vibration along the line for all those in the cell, and so is narrower than they would give wherever soft and stiff ones both take part. A cross-section is for direct capture by many phonons alone, into one final structure, and is the coefficient over √(3kT/m), with the density-of-states mass. It leaves out capture through excited or hydrogen-like states, other vibrations, Auger capture and light, so a real one can be far larger. The carrier is taken to be in its band, though many oxides trap holes by themselves. A host's atom between the sites, with an empty site beside it, has sometimes just swung aside by about 1 Å, with its bonds whole. A small v is a vacancy.", "notes_with_values_in_HSE06_unless_they_name_another_method": ["In this host HSE06 traps a hole with no defect, about 0.35 eV from its band's edge. So a defect binds one only by as much as its level is deeper than that.", "Some of these results are doubtful; see the notes after them."], "band_gap_eV": {"HSE06": 5.62, "DD-r²SCAN": 6.33, "HISS": 6.49, "r²SCAN": 4.47}, "level_above_valence_band_eV": {"HSE06": 0.39, "DD-r²SCAN": 0.77, "HISS": 0.86, "r²SCAN": 0.22}, "distance_between_the_minima_u½Å": {"HSE06": 3.09, "DD-r²SCAN": 3.25, "HISS": 3.39, "r²SCAN": 2.75}, "longest_move_of_an_atom_Å": {"HSE06": 0.15, "DD-r²SCAN": 0.16, "HISS": 0.17, "r²SCAN": 0.24}, "part_of_each_relaxation_energy_from_ions_beyond_the_cell_eV": 0.29, "states": [{"charge": 1, "net_spin_μB": 4, "structure_in_HSE06": "One Co lies on a 7-fold site of Hf, with 6 O at 1.95 to 2.09 Å.", "relaxation_is_a_rough_one_from_an_extended_curve_in": "HSE06, DD-r²SCAN and r²SCAN", "relaxation_energy_eV": {"HSE06": 0.86, "DD-r²SCAN": 1.05, "HISS": 1.13, "r²SCAN": 0.67}, "phonon_energy_meV": {"HSE06": 26, "DD-r²SCAN": 27, "HISS": 28, "r²SCAN": 24}, "Huang_Rhys_factor": {"HSE06": 26.0, "DD-r²SCAN": 32.0, "HISS": 34.0, "r²SCAN": 19.0}}, {"charge": 0, "net_spin_μB": 5, "structure_in_HSE06": "One Co lies on a 7-fold site of Hf, with 6 O at 1.95 to 2.09 Å.", "relaxation_energy_eV": {"HSE06": 1.23, "DD-r²SCAN": 1.3, "HISS": 1.41, "r²SCAN": 0.95}, "phonon_energy_meV": {"HSE06": 30, "DD-r²SCAN": 29, "HISS": 30, "r²SCAN": 26}, "Huang_Rhys_factor": {"HSE06": 35.0, "DD-r²SCAN": 38.0, "HISS": 41.0, "r²SCAN": 29.0}}], "electron_capture": {"reaction": "Co_Hf(+1) + e⁻ → Co_Hf(0)", "centre": "attractive", "energy_released_eV": {"HSE06": 5.22, "DD-r²SCAN": 5.56, "HISS": 5.63, "r²SCAN": 4.25}, "barrier_rests_on_an_extended_curve_in": "HSE06, DD-r²SCAN and HISS", "barrier_on_the_curves_eV": {"HSE06": "over 2.5", "DD-r²SCAN": "over 2.5", "HISS": "over 2.5"}, "Marcus's_barrier_eV": {"HSE06": "over 2.5", "DD-r²SCAN": "over 2.5", "HISS": "over 2.5", "r²SCAN": "over 2.5"}, "emitted_light_eV": {"HSE06": 4.0, "DD-r²SCAN": 4.26, "HISS": 4.23, "r²SCAN": 3.3}, "its_width_at_0_K_eV": {"HSE06": 0.54, "DD-r²SCAN": 0.54, "HISS": 0.55, "r²SCAN": 0.5}, "doubts_on_the_cross_section": "In HSE06 the capture releases over three times its relaxation energy, where one vibration gives far too little, and other routes usually take over. An attractive centre often captures much faster through its hydrogen-like states.", "direct_multiphonon_cross_section_at_300_K_cm²": {"HSE06": "under 1e-24", "DD-r²SCAN": "under 1e-24", "HISS": "under 1e-24"}, "in_HSE06": {"coupling_eV_per_u½Å": 0.0079, "coupling_taken_at": "Co_Hf(+1)", "Sommerfeld_factor_at_300_K": 9.2}}, "hole_capture": {"reaction": "Co_Hf(0) + h⁺ → Co_Hf(+1)", "centre": "neutral", "energy_released_eV": {"HSE06": 0.39, "DD-r²SCAN": 0.77, "HISS": 0.86, "r²SCAN": 0.22}, "barrier_rests_on_an_extended_curve_in": "HSE06, DD-r²SCAN and HISS", "barrier_on_the_curves_eV": {"HSE06": 0.09, "DD-r²SCAN": 0.02, "HISS": 0.04, "r²SCAN": 0.09}, "Marcus's_barrier_eV": {"HSE06": 0.1, "DD-r²SCAN": 0.03, "HISS": 0.03, "r²SCAN": 0.11}, "absorbed_light_that_frees_the_carrier_eV": {"HSE06": 1.62, "DD-r²SCAN": 2.07, "HISS": 2.27, "r²SCAN": 1.17}, "doubts_on_the_cross_section": "A value over 1.7e-14 cm² passes what s-wave scattering allows at 300 K, so it only shows that the capture is very fast.", "direct_multiphonon_cross_section_at_300_K_cm²": {"HSE06": 3.6e-15, "DD-r²SCAN": 3.6e-14, "HISS": 1.6e-14}, "its_range_among_the_hybrids_in_decades": 1.0, "in_HSE06": {"coupling_eV_per_u½Å": 0.047, "coupling_taken_at": "Co_Hf(+1)", "Sommerfeld_factor_at_300_K": 1.0, "coefficient_at_300_K_cm³_per_s": 2.7e-08, "cross_section_cm²": {"150 K": 2e-15, "450 K": 5.2e-15}, "its_activation_energy_near_300_K_eV": 0.03}}, "agreement_between_methods": {"the_level_lies": {"in the gap's lower half": "HSE06, DD-r²SCAN, HISS and r²SCAN"}, "the_lower_barrier_on_the_curves_is": {"the hole's": "HSE06, DD-r²SCAN, HISS and r²SCAN"}, "the_electron's_capture_is": {"inverted": "HSE06, DD-r²SCAN, HISS and r²SCAN"}, "the_hole's_capture_is": {"not inverted": "HSE06, DD-r²SCAN, HISS and r²SCAN"}, "range_of_λ_among_the_hybrids_as_percent_of_its_mean": 19}, "atoms_in_HSE06": {"orbital_that_takes_the_carrier": "By Löwdin's projections at x = 0.5 and one k-point, which can make like atoms differ, it has 55% on O11 (mostly p), 14% on O12 (mostly p) and 8% on O9 (mostly p), and 9% on the half of the atoms that is furthest from the defect.", "bonds_and_near_distances_that_change_most_Å_from_+1_to_0": ["Zr1–O11 2.286 → 2.138", "O13–Hf1 2.136 → 2.248", "O11–Hf2 2.258 → 2.147", "O11–Hf1 2.148 → 2.039", "O12–Hf3 2.242 → 2.135", "O8–Zr1 2.194 → 2.283"], "columns": "atom | place at x = 0, in Å from the defect's middle | move to x = 1, in Å | moments at x = 0 and 1, in μB | Bader charges likewise", "nearest_atoms": ["Co1 | 0.00 0.00 0.00 | 0.01 0.00 0.00 | 3.21 3.21 | 1.82 1.82", "O1 | 0.36 1.02 1.62 | 0.00 -0.01 0.01 | 0.18 0.18 | -1.28 -1.29", "O2 | -1.02 1.49 -0.85 | 0.01 -0.01 0.00 | 0.88 0.88 | -0.81 -0.81", "O3 | 0.82 -1.26 -1.36 | 0.01 -0.01 -0.01 | 0.14 0.13 | -1.33 -1.34", "O4 | -1.50 -0.95 1.03 | 0.01 0.00 0.00 | 0.10 0.10 | -1.33 -1.33", "O5 | 1.12 -1.34 1.14 | 0.01 -0.01 0.00 | 0.10 0.10 | -1.33 -1.33", "O6 | 1.53 1.10 -0.91 | 0.01 -0.02 0.00 | 0.12 0.13 | -1.31 -1.31", "O7 | -1.89 -1.09 -1.55 | 0.01 0.00 -0.01 | 0.03 0.03 | -1.33 -1.33", "Zr1 | -0.48 2.76 2.28 | -0.02 -0.05 0.10 | 0.01 0.02 | 2.73 2.74", "O8 | 1.08 3.72 1.08 | 0.01 0.00 0.01 | 0.00 0.00 | -1.39 -1.39", "O9 | 1.49 1.06 4.16 | 0.07 -0.01 0.00 | -0.05 0.01 | -1.36 -1.38", "O10 | 4.19 1.70 -0.93 | 0.01 0.00 0.01 | 0.01 0.01 | -1.38 -1.38", "O11 | -1.10 1.64 4.18 | 0.04 0.07 0.01 | -0.71 0.00 | -0.90 -1.38", "Hf1 | -0.11 -0.10 4.94 | -0.06 0.13 -0.04 | 0.00 0.00 | 2.77 2.78", "O12 | -3.58 1.07 4.17 | -0.11 -0.03 0.01 | -0.12 0.00 | -1.32 -1.38", "Hf2 | -2.87 2.81 4.96 | 0.06 -0.08 -0.05 | 0.00 0.00 | 2.78 2.78", "O13 | 1.11 -1.34 6.19 | -0.01 0.02 -0.01 | 0.00 0.00 | -1.38 -1.39", "Hf3 | -5.42 0.03 4.92 | -0.01 0.01 -0.01 | -0.01 0.00 | 2.78 2.78"]}, "curves_in_HSE06": {"columns": "x | Q in u½Å | the cell's energy in eV above its own minimum, of Co_Hf(+1) | of Co_Hf(0). Brackets mark a point that the curve leaves out, as one charge's electrons are changing their state there or before it, and a dash one that wasn't obtained.", "points": ["-1.78 | -5.50 | 2.603 | (3.956)", "-1.31 | -4.06 | 1.403 | (2.769)", "-0.87 | -2.68 | 0.605 | (1.982)", "-0.44 | -1.35 | 0.152 | (1.535)", "0.00 | 0.00 | 0.000 | 0.941", "0.25 | 0.77 | 0.046 | 0.536", "0.50 | 1.54 | 0.175 | 0.242", "0.75 | 2.32 | 0.349 | 0.061", "1.00 | 3.09 | (0.436) | 0.000", "1.38 | 4.26 | (0.572) | 0.147", "1.76 | 5.44 | (1.009) | 0.611", "2.14 | 6.62 | (1.780) | 1.413", "2.53 | 7.81 | (2.949) | 2.615"]}, "host_crystal": {"primitive_cell_Å": ["0.0000 5.0511 0.0000", "-0.0077 0.0000 5.0781", "5.2654 0.0000 -0.0080"], "supercell_matrix": [[-2, 1, -1], [1, -2, -1], [-1, -2, 1]], "nearest_image_Å": 12.5, "means_over_directions_in_r²SCAN": {"optical_permittivity": 4.88, "static_permittivity": 23.6, "mean_longitudinal_optical_phonon_meV": 83}, "masses_of_one_band_and_valley_in_HSE06": {"electron": {"density_of_states": 1.8, "harmonic_mean": 1.8}, "hole": {"density_of_states": 2.5, "harmonic_mean": 1.7}}}, "notes_on_the_results": {"notes_with_values_in_HSE06_unless_they_name_another_method": ["This Co_Hf(+1) lies 0.32 eV above the lowest that was found at that charge, which has a net spin of 2 μB against this one's 4. The level between the two charges' lowest states is at 0.71 eV from the valence band's edge.", "The search for starts, in HSE06 or r²SCAN, met a state well under its own lowest Co_Hf(+1), at this charge or another, in which the host had rearranged further or another defect had formed. That state wasn't taken as a start.", "Co_Hf(+1) has opposed moments, and may be a broken-symmetry stand-in for its true spin state.", "At its own structure Co_Hf(+1) has a lower electronic state than the one whose values are given: by 0.19 eV in r²SCAN (net spin 2 μB).", "The search for starts, in HSE06 or r²SCAN, met a state well under its own lowest Co_Hf(0), at this charge or another, in which the host had rearranged further or another defect had formed. That state wasn't taken as a start.", "In r²SCAN the search's lowest Co_Hf(0) had a net spin of 1 μB, but that method's values here are at HSE06's spin.", "At the other charge's structure Co_Hf(0) has a lower electronic state than the one whose values are given: by 0.39 eV in r²SCAN (net spin 1 μB).", "One carrier changes the net spin by only 1 μB, so no single capture joins the two charges' lowest states.", "In HSE06 and DD-r²SCAN Co_Hf(0) changes its electronic state on the way to the conduction band, probably as its remaining hole hops to the carrier's atom. Its curve is extended from before that change.", "In HISS the carrier changes its orbital on the defect between the minima. The curves keep to one orbital, so barriers beyond that change are less sure.", "In r²SCAN an atom ended over 0.25 Å from its start, so the values are for another structure than HSE06's.", "With no defect, this host traps two holes in HSE06 as an O–O bond, and this level is little deeper than that, if at all. "]}, "run_times": ["HSE06 relaxation and search for lower electronic states in our DFT code, 4 runs (144 atoms): 64 to 108 s each on one H100.", "HSE06 in our DFT code: both charges' relaxations, the points of both curves, and the searches for lower electronic states (144 atoms): 496 s on one H100.", "HSE06 relaxation of the perfect supercell, and band edges in the primitive cell, in our DFT code (144 atoms): 24 s on one H200.", "HSE06 electron–phonon couplings with the band edges in our DFT code (144 atoms): 231 s on one H100.", "DD-r²SCAN in our DFT code: both charges' relaxations, the points of both curves, and the searches for lower electronic states (144 atoms): 613 s on one H100.", "DD-r²SCAN relaxation of the perfect supercell, and band edges in the primitive cell, in our DFT code (144 atoms): 24 s on one H200.", "HISS in our DFT code: both charges' relaxations, the points of both curves, and the searches for lower electronic states (144 atoms): 578 s on one H100.", "HISS relaxation of the perfect supercell, and band edges in the primitive cell, in our DFT code (144 atoms): 34 s on one H200.", "r²SCAN in our DFT code: both charges' relaxations, the points of both curves, and the searches for lower electronic states (144 atoms): 1,943 s on 32 vCPUs (AMD EPYC 9755).", "r²SCAN relaxation of the perfect supercell, and band edges in the primitive cell, in our DFT code (144 atoms): 17 s on 32 vCPUs (AMD EPYC)."]}